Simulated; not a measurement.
{"formula": "Np2SnF11", "space_group": "Ibam", "property": "magnetic ground state among collinear orders", "method": {"name": "r²SCAN+U (U = 1 eV on Np)", "program": "dft", "known_error": "Our tests don't give its error for the magnetic order of a compound of Np or Pu, and it can choose the wrong order, or give one to a crystal that really has none."}, "notes": ["The moments are spins alone, and a site's is that within a sphere whose radius is about 0.4 of its atom's shortest bond.", "The values with spin–orbit coupling rest on a further run, with no atom moved and the spins started along c. All the others leave it out. A small change in an actinide's spin doesn't show that the coupling matters little.", "The polarisation is averaged over about 0.1 eV.", "The moments on neptunium are the spins alone, without the orbital moment, which opposes the spin and is usually as large or larger. The real moments on neptunium, and their order, may be quite different, or they may vanish."], "caution": "Some of these results are doubtful; see the notes after them.", "structure": {"cell": {"a": 8.316, "b": 10.335, "c": 10.495}, "sites": [["Np", "8j", 0.1488, 0.3181, 0], ["Sn", "4a", 0, 0, 0.25], ["F", "4d", 0.5, 0, 0], ["F", "8j", 0.1264, 0.7095, 0], ["F", "16k", 0.0856, 0.1599, 0.1472], ["F", "16k", 0.1961, 0.0651, 0.3573]], "relaxed_in": "r²SCAN+U (U = 1 eV on Np)", "starting_structure": "a calculated one from the Alexandria database"}, "values": {"magnetic_order": "ferromagnetic", "kind_of_order_is_decided_in_this_method": false, "net_moment_μB_per_formula_unit": 7.0, "magnetisation_T": 0.36, "site_moments_μB": {"Np": 2.96}, "spin_polarisation_at_fermi_level_percent": 100, "whole_band_gap_of_the_insulating_spin_eV": 5.43, "with_spin_orbit": {"sizes_of_spin_moments_μB": {"Np": 2.83}, "net_spin_moment_μB_per_formula_unit": 6.73}, "without_it_on_the_same_k_points": {"sizes_of_spin_moments_μB": {"Np": 2.96}, "net_spin_moment_μB_per_formula_unit": 7.0}, "list_of_orders": [{"order": "parallel spins", "energy_meV_per_magnetic_atom": 0}, {"order": "spins opposed in all of the Np–Np pairs at 4.39 Å, none at 4.50 Å and all at 5.69 Å", "energy_meV_per_magnetic_atom": 1.5}, {"order": "spins opposed in half of the Np–Np pairs at 4.39 Å, none at 4.50 Å and half at 5.69 Å", "energy_meV_per_magnetic_atom": 6.4}, {"order": "spins opposed in half of the Np–Np pairs at 4.39 Å, half at 4.50 Å and half at 5.69 Å", "energy_meV_per_magnetic_atom": 13.3}, {"order": "spins opposed in all of the Np–Np pairs at 4.39 Å, all at 4.50 Å and none at 5.69 Å", "energy_meV_per_magnetic_atom": 136}]}, "ground_state": {"method": "r²SCAN+U", "program": "dft", "energy_above_hull_meV_per_atom": 119}, "notes_on_the_results": {"notes": ["By their coarse meshes of k-points, the list's energies can be several meV off.", "The magnetic order is undecided, since a further order might lie lower by a rougher run, and the search that included it couldn't be completed. The values are for the lowest of the others. The pairs that F bridges at over 140° are Np–F–Np at 4.39 Å (156°) and 4.50 Å (180°).", "This is the lowest state found from 16 collinear starts. The list's distances and energies, per Np, are from rougher runs with fewer k-points, on the structure relaxed from parallel spins. With the two compared states relaxed and with the full k-points, the best other state (spins opposed in half of the pairs at 4.39 Å, none at 4.50 Å and half at 5.69 Å) lies 0.9 meV per Np higher. The list leaves out further states, from +136 up.", "The electrons with a U may settle in several states, and this is the lowest that a search found in this cell.", "The ground state's Fermi level lies less than 0.1 eV above a gap of about 0.7 eV, with 2 electrons between them for every 28 atoms, and about 0.2 eV below a gap of about 1.3 eV, with 2 holes between them for every 28 atoms. It is a half-metal, with its gap in the minority spin.", "The crystal comes out as a metal with its U, which suits insulators: a U favours moments, and an order of charges or orbitals that would open a gap can be missed."]}}